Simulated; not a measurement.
{"series": "Wet etching by H₂O₂, keeping its O–O bond, with 3 further water molecules: M(OH)F(H₂O)–OM(OH)₂(H₂O)", "what_changes": "the element M", "about": "These values are gathered from the members' own records, and the series may have further members that aren't given here. A pair of members is compared in the methods that have both. The methods disagree on it if two put it in opposite orders, each by more than any stated margin, and it's otherwise too close to tell if one is within that margin. Signs are counted likewise. A percentage is null where the mean size is within the margin. Agreement between methods doesn't show that they're right.", "quantities": [{"quantity": "the free-energy barrier at 25 °C, in kJ/mol, as the largest rise from the separate reactants, their complex or an intermediate", "methods_and_checks": ["Each cluster is a free molecule, whose name gives the bond that breaks after a dash, or as atoms 1 and 2 of its SMILES, and one step's rate isn't a film's etch rate. The functionals' values are def2-TZVPD single points by PySCF 2.15.1, in SMD water unless another continuum is named, on B3LYP-D4's structures, which a learned potential proposed, and with B3LYP-D4's vibrations. Any CCSD(T) is Psi4 1.11's DLPNO, with MP2's correction to the basis limit and ωB97M-V's solvation. The separate reactants are the cluster alone, and the etchant with its waters, each at 1 mol/L but for water, which is pure. Every method's barrier is along the path whose top is the lowest found by ωB97M-V, though it may start from a minimum beside that path, and every method's highest free energy is on that same path, which needn't be the lowest by the other methods. These calculations missed their check against measurements. ωB97M-V's barriers are 13 kJ/mol (17%) off on average for molecules in water, and order 49 of 53 clearly different pairs rightly, but its differences are about as far off as the measured ones are large. Against films' etch rates it's 27 kJ/mol (30%) off for Si, Ge and their compounds, and 44 (54%) too low for metals' oxides. It orders only 24 of 35 clear pairs of films rightly, and wrongly makes nitride faster than silica in dilute HF, and Ge slower than Si in H₂O₂.", "A metal starts with at most four neighbours here, fewer than it has in many solids, and so may react far more easily than its film. Its levels include its uptake of water, which is taken to be fast, so they aren't like for like with a nonmetal's. It can take up only the case's own few waters, which it shares with any second metal, so it may still have too few."], "members": [{"member": "Al(OH)F(H₂O)–OAl(OH)₂(H₂O)", "note": "Binding first. The cluster's form has OH(Al) and OH(Al)(Al) in place of the named form's O(Al)(Al) and OH₂(Al), since none was found that is clearly lower by ωB97M-V.", "ωB97M-V": 50.7, "PBE0-D3(BJ)": 45.0, "r²SCAN-D4": 45.2, "LC-ωPBE-D3(BJ)": 49.9, "ωB97M-V in C-PCM": 58.8}, {"member": "Ga(OH)F(H₂O)–OGa(OH)₂(H₂O)", "note": "Binding first. The cluster's form has OH(Ga) and OH(Ga)(Ga) in place of the named form's O(Ga)(Ga) and OH₂(Ga), since none was found that is clearly lower by ωB97M-V.", "ωB97M-V": 40.5, "PBE0-D3(BJ)": 34.5, "r²SCAN-D4": 35.3, "LC-ωPBE-D3(BJ)": 37.9, "ωB97M-V in C-PCM": 43.4}, {"member": "In(OH)F(H₂O)–OIn(OH)₂(H₂O)", "note": "Binding first. The cluster's form has OH(In) and OH(In)(In) in place of the named form's O(In)(In) and OH₂(In), since none was found that is clearly lower by ωB97M-V.", "ωB97M-V": 48.4, "PBE0-D3(BJ)": 37.6, "r²SCAN-D4": 43.5, "LC-ωPBE-D3(BJ)": 43.0, "ωB97M-V in C-PCM": 45.4}, {"member": "Sc(OH)F(H₂O)–OSc(OH)₂(H₂O)", "note": "Binding first. The cluster's form has OH(Sc) and OH(Sc)(Sc) in place of the named form's O(Sc)(Sc) and OH₂(Sc), since none was found that is clearly lower by ωB97M-V. Its record lists a doubt.", "ωB97M-V": 46.4, "PBE0-D3(BJ)": 36.2, "r²SCAN-D4": 39.4, "LC-ωPBE-D3(BJ)": 41.9, "ωB97M-V in C-PCM": 46.5}, {"member": "Y(OH)F(H₂O)–OY(OH)₂(H₂O)", "note": "Binding first. The cluster's form has OH(Y) and OH(Y)(Y) in place of the named form's O(Y)(Y) and OH₂(Y), since none was found that is clearly lower by ωB97M-V.", "ωB97M-V": 44.1, "PBE0-D3(BJ)": 31.1, "r²SCAN-D4": 33.5, "LC-ωPBE-D3(BJ)": 38.1, "ωB97M-V in C-PCM": 57.5}], "agreement": {"margin": 4.0, "all methods": {"on_each_member's_sign": {"agree": 5, "disagree": 0}, "on_each_pair's_order": {"agree": 2, "disagree": 2, "too_close_to_tell": 6}}, "PBE0-D3(BJ) against ωB97M-V": {"on_each_member's_sign": {"agree": 5, "disagree": 0}, "on_each_pair's_order": {"agree": 4, "disagree": 0, "too_close_to_tell": 6}, "mean_difference": -9.14, "mean_absolute_difference_as_percent_of_the_mean_size": 19.9, "mean_absolute_difference_in_changes_between_members_as_percent_of_their_mean_size": 78.5}, "r²SCAN-D4 against ωB97M-V": {"on_each_member's_sign": {"agree": 5, "disagree": 0}, "on_each_pair's_order": {"agree": 6, "disagree": 0, "too_close_to_tell": 4}, "mean_difference": -6.64, "mean_absolute_difference_as_percent_of_the_mean_size": 14.4, "mean_absolute_difference_in_changes_between_members_as_percent_of_their_mean_size": 53.4}, "LC-ωPBE-D3(BJ) against ωB97M-V": {"on_each_member's_sign": {"agree": 5, "disagree": 0}, "on_each_pair's_order": {"agree": 5, "disagree": 0, "too_close_to_tell": 5}, "mean_difference": -3.86, "mean_absolute_difference_as_percent_of_the_mean_size": 8.4, "mean_absolute_difference_in_changes_between_members_as_percent_of_their_mean_size": 53.4}, "ωB97M-V in C-PCM against ωB97M-V": {"on_each_member's_sign": {"agree": 5, "disagree": 0}, "on_each_pair's_order": {"agree": 2, "disagree": 1, "too_close_to_tell": 7}, "mean_difference": 4.3, "mean_absolute_difference_as_percent_of_the_mean_size": 12.0, "mean_absolute_difference_in_changes_between_members_as_percent_of_their_mean_size": 165.2}}}, {"quantity": "the path's highest free energy above the separate reactants at 25 °C, in kJ/mol", "methods_and_checks": ["Each cluster is a free molecule, whose name gives the bond that breaks after a dash, or as atoms 1 and 2 of its SMILES, and one step's rate isn't a film's etch rate. The functionals' values are def2-TZVPD single points by PySCF 2.15.1, in SMD water unless another continuum is named, on B3LYP-D4's structures, which a learned potential proposed, and with B3LYP-D4's vibrations. Any CCSD(T) is Psi4 1.11's DLPNO, with MP2's correction to the basis limit and ωB97M-V's solvation. The separate reactants are the cluster alone, and the etchant with its waters, each at 1 mol/L but for water, which is pure. Every method's barrier is along the path whose top is the lowest found by ωB97M-V, though it may start from a minimum beside that path, and every method's highest free energy is on that same path, which needn't be the lowest by the other methods. These calculations missed their check against measurements. ωB97M-V's barriers are 13 kJ/mol (17%) off on average for molecules in water, and order 49 of 53 clearly different pairs rightly, but its differences are about as far off as the measured ones are large. Against films' etch rates it's 27 kJ/mol (30%) off for Si, Ge and their compounds, and 44 (54%) too low for metals' oxides. It orders only 24 of 35 clear pairs of films rightly, and wrongly makes nitride faster than silica in dilute HF, and Ge slower than Si in H₂O₂.", "A metal starts with at most four neighbours here, fewer than it has in many solids, and so may react far more easily than its film. Its levels include its uptake of water, which is taken to be fast, so they aren't like for like with a nonmetal's. It can take up only the case's own few waters, which it shares with any second metal, so it may still have too few."], "members": [{"member": "Al(OH)F(H₂O)–OAl(OH)₂(H₂O)", "ωB97M-V": 24.2, "PBE0-D3(BJ)": 25.3, "r²SCAN-D4": 9.6, "LC-ωPBE-D3(BJ)": 27.5, "ωB97M-V in C-PCM": 18.1}, {"member": "Ga(OH)F(H₂O)–OGa(OH)₂(H₂O)", "ωB97M-V": 23.1, "PBE0-D3(BJ)": 25.4, "r²SCAN-D4": 5.1, "LC-ωPBE-D3(BJ)": 30.3, "ωB97M-V in C-PCM": 12.6}, {"member": "In(OH)F(H₂O)–OIn(OH)₂(H₂O)", "ωB97M-V": -15.0, "PBE0-D3(BJ)": -13.6, "r²SCAN-D4": -36.4, "LC-ωPBE-D3(BJ)": -12.7, "ωB97M-V in C-PCM": -41.8}, {"member": "Sc(OH)F(H₂O)–OSc(OH)₂(H₂O)", "ωB97M-V": -46.1, "PBE0-D3(BJ)": -33.7, "r²SCAN-D4": -55.6, "LC-ωPBE-D3(BJ)": -36.9, "ωB97M-V in C-PCM": -73.4}, {"member": "Y(OH)F(H₂O)–OY(OH)₂(H₂O)", "ωB97M-V": -60.9, "PBE0-D3(BJ)": -47.8, "r²SCAN-D4": -74.9, "LC-ωPBE-D3(BJ)": -52.6, "ωB97M-V in C-PCM": -105.7}], "agreement": {"margin": 4.0, "all methods": {"on_each_member's_sign": {"agree": 5, "disagree": 0}, "on_each_pair's_order": {"agree": 9, "disagree": 0, "too_close_to_tell": 1}}, "PBE0-D3(BJ) against ωB97M-V": {"on_each_member's_sign": {"agree": 5, "disagree": 0}, "on_each_pair's_order": {"agree": 9, "disagree": 0, "too_close_to_tell": 1}, "mean_difference": 6.06, "mean_absolute_difference_as_percent_of_the_mean_size": 17.9, "mean_absolute_difference_in_changes_between_members_as_percent_of_their_mean_size": 14.6}, "r²SCAN-D4 against ωB97M-V": {"on_each_member's_sign": {"agree": 5, "disagree": 0}, "on_each_pair's_order": {"agree": 9, "disagree": 0, "too_close_to_tell": 1}, "mean_difference": -15.5, "mean_absolute_difference_as_percent_of_the_mean_size": 45.8, "mean_absolute_difference_in_changes_between_members_as_percent_of_their_mean_size": 11.6}, "LC-ωPBE-D3(BJ) against ωB97M-V": {"on_each_member's_sign": {"agree": 5, "disagree": 0}, "on_each_pair's_order": {"agree": 9, "disagree": 0, "too_close_to_tell": 1}, "mean_difference": 6.06, "mean_absolute_difference_as_percent_of_the_mean_size": 17.9, "mean_absolute_difference_in_changes_between_members_as_percent_of_their_mean_size": 7.9}, "ωB97M-V in C-PCM against ωB97M-V": {"on_each_member's_sign": {"agree": 5, "disagree": 0}, "on_each_pair's_order": {"agree": 9, "disagree": 0, "too_close_to_tell": 1}, "mean_difference": -23.1, "mean_absolute_difference_as_percent_of_the_mean_size": 68.2, "mean_absolute_difference_in_changes_between_members_as_percent_of_their_mean_size": 39.3}}}, {"quantity": "the free energy of the whole reaction with the neutral reagent, between separate molecules with no explicit water at 25 °C, in kJ/mol", "methods_and_checks": ["Each cluster is a free molecule, whose name gives the bond that breaks after a dash, or as atoms 1 and 2 of its SMILES, and one step's rate isn't a film's etch rate. The functionals' values are def2-TZVPD single points by PySCF 2.15.1, in SMD water unless another continuum is named, on B3LYP-D4's structures, which a learned potential proposed, and with B3LYP-D4's vibrations. Any CCSD(T) is Psi4 1.11's DLPNO, with MP2's correction to the basis limit and ωB97M-V's solvation. The separate reactants are the cluster alone, and the etchant with its waters, each at 1 mol/L but for water, which is pure.", "Against eight measured equilibria, ωB97M-V's net reactions are 28 kJ/mol (109%) too favourable for the four in which HF replaces a borate's OH, and 6 (47%) off on average for the rest."], "members": [{"member": "Al(OH)F(H₂O)–OAl(OH)₂(H₂O)", "note": "The form of [OH][Al]([OH])(<-[OH2])[O][Al]([OH])(<-[OH2])[F] that is used has OH(Al) and OH(Al)(Al) in place of the named form's O(Al)(Al) and OH₂(Al), since none was found that is clearly lower by ωB97M-V.", "ωB97M-V": 52.3, "PBE0-D3(BJ)": 61.0, "r²SCAN-D4": 57.7, "LC-ωPBE-D3(BJ)": 58.6, "CCSD(T)": 50.4, "ωB97M-V in C-PCM": 63.0}, {"member": "Ga(OH)F(H₂O)–OGa(OH)₂(H₂O)", "note": "The form of [OH][Ga]([OH])(<-[OH2])[O][Ga]([OH])(<-[OH2])[F] that is used has OH(Ga) and OH(Ga)(Ga) in place of the named form's O(Ga)(Ga) and OH₂(Ga), since none was found that is clearly lower by ωB97M-V.", "ωB97M-V": 48.0, "PBE0-D3(BJ)": 54.6, "r²SCAN-D4": 50.8, "LC-ωPBE-D3(BJ)": 53.6, "CCSD(T)": 43.6, "ωB97M-V in C-PCM": 56.7}, {"member": "In(OH)F(H₂O)–OIn(OH)₂(H₂O)", "note": "The form of [OH][In]([OH])(<-[OH2])[O][In]([OH])(<-[OH2])[F] that is used has OH(In) and OH(In)(In) in place of the named form's O(In)(In) and OH₂(In), since none was found that is clearly lower by ωB97M-V.", "ωB97M-V": 49.5, "PBE0-D3(BJ)": 52.4, "r²SCAN-D4": 50.7, "LC-ωPBE-D3(BJ)": 53.0, "CCSD(T)": 48.8, "ωB97M-V in C-PCM": 54.6}, {"member": "Sc(OH)F(H₂O)–OSc(OH)₂(H₂O)", "note": "The form of [OH][Sc]([OH])(<-[OH2])[O][Sc]([OH])(<-[OH2])[F] that is used has OH(Sc) and OH(Sc)(Sc) in place of the named form's O(Sc)(Sc) and OH₂(Sc), since none was found that is clearly lower by ωB97M-V.", "ωB97M-V": 21.3, "PBE0-D3(BJ)": 28.8, "r²SCAN-D4": 18.1, "LC-ωPBE-D3(BJ)": 28.9, "CCSD(T)": 21.4, "ωB97M-V in C-PCM": 26.1}, {"member": "Y(OH)F(H₂O)–OY(OH)₂(H₂O)", "note": "The form of [OH][Y]([OH])(<-[OH2])[O][Y]([OH])(<-[OH2])[F] that is used has OH(Y) and OH(Y)(Y) in place of the named form's O(Y)(Y) and OH₂(Y), since none was found that is clearly lower by ωB97M-V.", "ωB97M-V": 24.6, "PBE0-D3(BJ)": 32.5, "r²SCAN-D4": 24.4, "LC-ωPBE-D3(BJ)": 32.1, "CCSD(T)": 21.1, "ωB97M-V in C-PCM": 30.2}], "agreement": {"margin": 4.0, "all methods": {"on_each_member's_sign": {"agree": 5, "disagree": 0}, "on_each_pair's_order": {"agree": 7, "disagree": 0, "too_close_to_tell": 3}}, "PBE0-D3(BJ) against ωB97M-V": {"on_each_member's_sign": {"agree": 5, "disagree": 0}, "on_each_pair's_order": {"agree": 7, "disagree": 0, "too_close_to_tell": 3}, "mean_difference": 6.72, "mean_absolute_difference_as_percent_of_the_mean_size": 17.2, "mean_absolute_difference_in_changes_between_members_as_percent_of_their_mean_size": 14.8}, "r²SCAN-D4 against ωB97M-V": {"on_each_member's_sign": {"agree": 5, "disagree": 0}, "on_each_pair's_order": {"agree": 7, "disagree": 0, "too_close_to_tell": 3}, "mean_difference": 1.2, "mean_absolute_difference_as_percent_of_the_mean_size": 6.5, "mean_absolute_difference_in_changes_between_members_as_percent_of_their_mean_size": 23.2}, "LC-ωPBE-D3(BJ) against ωB97M-V": {"on_each_member's_sign": {"agree": 5, "disagree": 0}, "on_each_pair's_order": {"agree": 7, "disagree": 0, "too_close_to_tell": 3}, "mean_difference": 6.1, "mean_absolute_difference_as_percent_of_the_mean_size": 15.6, "mean_absolute_difference_in_changes_between_members_as_percent_of_their_mean_size": 11.6}, "CCSD(T) against ωB97M-V": {"on_each_member's_sign": {"agree": 5, "disagree": 0}, "on_each_pair's_order": {"agree": 7, "disagree": 0, "too_close_to_tell": 3}, "mean_difference": -2.08, "mean_absolute_difference_as_percent_of_the_mean_size": 5.4, "mean_absolute_difference_in_changes_between_members_as_percent_of_their_mean_size": 13.6}, "ωB97M-V in C-PCM against ωB97M-V": {"on_each_member's_sign": {"agree": 5, "disagree": 0}, "on_each_pair's_order": {"agree": 7, "disagree": 0, "too_close_to_tell": 3}, "mean_difference": 6.98, "mean_absolute_difference_as_percent_of_the_mean_size": 17.8, "mean_absolute_difference_in_changes_between_members_as_percent_of_their_mean_size": 17.7}}}]}